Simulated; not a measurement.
{"formula": "FeNi14Zn", "space_group": "Amm2", "property": "magnetocrystalline anisotropy and orbital moments", "method": {"name": "r²SCAN with spin–orbit coupling, in the projected form, by second variation, summed by tetrahedra", "program": "dft", "known_error": "On 20 ferromagnetic metals in our tests, given their measured structures and orders, it had the measured easy direction for 16 and the anisotropy constant within a factor of two for 10, but another order can reverse its sign. r²SCAN has no unique form for spins that can tilt. On 60 random magnets with small cells, in the DFT code but with smearing, older PAW data and coarser k-meshes, the spin–orbit part in its multicollinear form, which we trust less, differed from the projected form's by a median of 21%, and had the other sign for 6. In the projected form, second variation came within 10% of self-consistent runs for 56 of the 58 of those that had both."}, "notes": ["The anisotropy is for 0 K, and includes the dipolar energy. We haven't tested the orbital moments against measurements.", "An element's sites are numbered as they come in the structure.", "The remaining notes are on the crystal's structure and ground state.", "r²SCAN puts the magnetic metals Cr, Fe and Co too low in energy beside many of their compounds, so one that has been made can seem unstable, most of all where that element is among its competing phases.", "r²SCAN can give a metal moments that are too large, or that the real one lacks, and can choose the wrong order."], "caution": "Some of these results are doubtful; see the notes after them.", "structure": {"cell": {"a": 8.089, "b": 4.978, "c": 8.536}, "sites": [["Fe", "2a", 0, 0, 0], ["Ni", "2b", 0.5, 0, 0.1638], ["Ni", "2b", 0.5, 0, 0.6637], ["Ni", "4c", 0.2499, 0, 0.8323], ["Ni", "4c", 0.2516, 0, 0.3312], ["Ni", "4d", 0, 0.2487, 0.7493], ["Ni", "4e", 0.5, 0.2501, 0.9126], ["Ni", "8f", 0.2514, 0.2485, 0.0818], ["Zn", "2a", 0, 0, 0.4995]], "relaxed_in": "r²SCAN", "starting_structure": "a calculated one from the Alexandria database"}, "values": {"anisotropy_constant_MJ_per_m3": 0.076, "anisotropy_energy_meV_per_magnetic_atom": 0.0054, "easy_axis": "b", "hard_axis": "a", "direction_is_clear_of_the_k_point_error": false, "spin_magnetisation_T": 0.85, "orbital_moments_μB": {"spins along b": {"Fe": 0.058, "Ni1": 0.057, "Ni2": 0.064, "Ni3": 0.055, "Ni4": 0.051, "Ni5": 0.037, "Ni6": 0.045, "Ni7": 0.045}, "spins along c": {"Fe": 0.056, "Ni1": 0.058, "Ni2": 0.061, "Ni3": 0.05, "Ni4": 0.054, "Ni5": 0.035, "Ni6": 0.048, "Ni7": 0.05}}}, "ground_state": {"method": "r²SCAN", "program": "dft", "energy_above_hull_meV_per_atom": 50, "magnetic_order": "ferromagnetic"}, "notes_on_the_results": {"notes": ["Spin–orbit coupling is added to the collinear state by second variation. In r²SCAN the spin moments within atomic spheres are Fe 3.06, Ni1 0.82, Ni2 0.80, Ni3 0.79, Ni4 0.73, Ni5 0.67, Ni6 0.80, Ni7 0.74, Zn −0.04 μB. The magnetic atoms are taken to be those of Fe, Ni1, Ni2, Ni3, Ni4, Ni5, Ni6 and Ni7.", "The easiest direction comes out as b. Spins along c cost 0.0054 meV per magnetic atom more, and along a, the hardest, 0.0251. The barrier between the first two is K = 0.076 MJ/m³, to within about 0.049 from the k-points and how they are summed. K is too near its error, so which direction is easier isn't settled.", "In meV per magnetic atom, the energy along c less that along b is made of +0.0038 from spin–orbit coupling in second variation with smearing, +0.0037 from removing the smearing and −0.0020 from the dipolar fields between the atoms (without a sample's shape). Half the change in each element's spin–orbit energy is Fe +0.0104, Ni −0.0074, Zn +0.0010. That splits what two elements cause together equally between them, and would add up to the first part if second order were exact. The shares leave out what removing the smearing adds, so they are at best a rough guide to which element causes the anisotropy.", "Orbital moments are means over a site's atoms, projected on orthogonalised (Löwdin) atomic orbitals, in second variation, and positive where parallel to the atom's spin.", "The anisotropy field 2|K|/M would be 0.225 T and the hardness 0.36, but no field, magnetic hardness or energy product is given as a value, since K's sign isn't settled.", "The dipolar part is summed over the spin density of the run without spin–orbit coupling. It leaves out each atom's field on itself, taking an atom to be all the points that lie nearest to it.", "In its projected form, r²SCAN sees the spin density only along the direction that is being tested, so a tilt of the spins away from that direction has no exchange field.", "The finest k-mesh has 6,912 points. The directions' energies are summed on it by tetrahedra, which have no smearing but converge more slowly with the k-mesh. The density, the spin and orbital moments and the elements' shares have a Gaussian smearing of 0.1 eV. The PAW data and the cutoff, of 561 eV, are the defaults of the DFT code."]}, "run_times": {"this_property": ["r²SCAN single point (16 atoms, 256 k-points, spin-polarised): 57 s on 8 vCPUs (Intel Xeon).", "NumPy and SciPy, dipolar sum over the spin density: 6 s on 8 vCPUs (Intel Xeon).", "r²SCAN single point with force-theorem magnetic anisotropy, continued from the converged state, 2 runs (16 atoms, 256 k-points, spin-polarised): 11 min (2,048-point k-mesh for the non-self-consistent bands) and 26 min (6,912-point k-mesh for the non-self-consistent bands) on 8 vCPUs (Intel Xeon).", "Together these used 5.0 vCPU-hours."]}}